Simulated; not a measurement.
{"material": "amorphous Mg₀.₆B₀.₄O₁.₂ on Si", "family": "amorphous insulators on silicon, germanium and other cubic channels", "design": {"channel": "Si", "host": "Mg", "guest": "B", "share": 0.4, "nitrogen": 0}, "what": "one periodic stack of amorphous Mg₀.₆B₀.₄O₁.₂ and Si(001), with two interfaces", "formula": "Mg39B26O94Si88", "method": "A stack is periodic, with two abrupt interfaces on Si(001), and has no native oxide, interlayer, hydrogen or fixed charge. The insulator has just enough extra anions to take the electrons of the faces' cut bonds. The insulator was melted and quenched between the faces by the learned potential PET-MAD, with every mass set to 25 u, under restraints that keep the channel whole, its back bonds free of anions, the anions apart and the film unpolarised. Then r²SCAN relaxed it for up to about eight steps at one k-point, with the channel's inner planes held, and lined up the two sides by the potentials at their atoms. The insulator's edges are medians over 6 cells of the glass alone, which PET-MAD quenched and r²SCAN relaxed. They are from PBE0 with 1/ε∞ of exact exchange, in one snapshot of PET-MAD's zero-point and 300 K vibrations. The channel's edges are HSE06's at r²SCAN's lattice, with the valence edge raised as spin–orbit coupling raises r²SCAN's. The code is our DFT code, but for the channel's lattice and spin–orbit shift and the glass's ε∞, which are VASP's.", "check_against_measurements": {"summary": "This method failed its check, against internal photoemission from one group on 12 channels and photoemission from seven groups on silicon. Between channels, a change in the insulator's conduction edge over the channel's valence edge was 0.68 eV off (root mean square), where 0.5 was allowed and predicting no change gives 0.70. A change of insulator was 0.69 eV off for electrons, against 0.64, and 0.87 for holes, against 0.92. Without silica, both were about twice as far off as predicting no change. Against internal photoemission, the conduction edges of insulators other than silica lay 0.5 eV too low on silicon, on average, and 0.5 eV too high on germanium. Barriers for holes were 0.7 eV too high on average, and Al₂O₃'s and HfO₂'s on silicon 0.9 to 2.3 eV too high. Nine of the alloy channels weren't compared, SiGe among them. The channel's gap, which the barrier for electrons subtracts, is unchecked, as are the density, the permittivity and the bonds.", "properties": {}}, "caveats": ["The potential feels no long-range field, and it sets where the ions near the interface end up, and so the interface's dipole. Melting eight pairs again in r²SCAN moved their mean barriers by up to 0.7 eV, and the standard errors leave that out.", "A stack has a gap if r²SCAN gives it over 0.3 eV at its one k-point. The others are averaged in, and the mean is unsound if they are the majority.", "By our own rule, a cell is partly crystallised if its cations' strongest Bragg peak is over half a perfect crystal's. Glassy ones have 0.15 to 0.4 of it, and some lie between.", "The hybrid's gaps of these glasses can miss those of real films by about 2 eV either way. Silica's is 9.9 eV against a measured 8.9 (Afanas'ev and Stesmans, 2000)."], "against_photoemission": "This very pair wasn't compared. In the check's MgO on Si, the insulator's conduction edge over the channel's valence edge is 0.80 eV below one group's measured value, and the barrier for holes is 0.31 eV above what follows from that group's gap of the insulator. This design may miss by another amount.", "this_stack": {"electron_barrier_ev": 2.823, "hole_barrier_ev": 3.562, "r2scan_gap_at_one_k_point_ev": 0.577}, "mean_of_all_stacks": {"electron_barrier_ev": 1.931, "hole_barrier_ev": 4.452, "percent_with_a_gap": 100.0}, "partly_crystallised": false, "strongest_bragg_peak_of_the_cations": 0.158, "mean_atom_of_the_channel_faces": {"bonds_to_insulator_anions": 1.938, "bonds_to_insulator_cations": 0.062, "bonds_along_the_face": 0.0, "share_with_under_four_bonds": 0.062}, "largest_force_left_ev_angstrom": 0.088, "quench_ps": 14.4, "structure_from_learned_potential": {"lattice_angstrom": [[10.88, 0.0, 0.0], [0.0, 10.88, 0.0], [0.0, 0.0, 31.594]], "sites_fractional": [["Si", 0.9819, 0.9818, 0.4267], ["Si", 0.281, 0.2738, 0.4339], ["Si", 0.9905, 0.469, 0.4322], ["Si", 0.2725, 0.7704, 0.4286], ["Si", 0.4698, 0.9884, 0.4347], ["Si", 0.7811, 0.2555, 0.4329], ["Si", 0.4766, 0.4969, 0.4339], ["Si", 0.7782, 0.7789, 0.4198], ["Si", 0.1306, 0.3682, 0.3883], ["Si", 0.3792, 0.1316, 0.3879], ["Si", 0.1289, 0.876, 0.3869], ["Si", 0.3784, 0.6289, 0.3854], ["Si", 0.6241, 0.3723, 0.3949], ["Si", 0.8776, 0.1247, 0.3842], ["Si", 0.6169, 0.8837, 0.3894], ["Si", 0.8829, 0.6172, 0.3893], ["Si", 0.0037, 0.2502, 0.3434], ["Si", 0.2509, 0.0056, 0.3447], ["Si", 0.0031, 0.7494, 0.3449], ["Si", 0.2498, 0.5013, 0.3447], ["Si", 0.5069, 0.2533, 0.3457], ["Si", 0.7475, 0.0013, 0.3441], ["Si", 0.5037, 0.7522, 0.3439], ["Si", 0.7462, 0.4967, 0.3474], ["Si", 0.125, 0.125, 0.3013], ["Si", 0.375, 0.375, 0.3013], ["Si", 0.125, 0.625, 0.3013], ["Si", 0.375, 0.875, 0.3013], ["Si", 0.625, 0.125, 0.3013], ["Si", 0.875, 0.375, 0.3013], ["Si", 0.625, 0.625, 0.3013], ["Si", 0.875, 0.875, 0.3013], ["Si", 0.0, 0.0, 0.2583], ["Si", 0.25, 0.25, 0.2583], ["Si", 0.0, 0.5, 0.2583], ["Si", 0.25, 0.75, 0.2583], ["Si", 0.5, 0.0, 0.2583], ["Si", 0.75, 0.25, 0.2583], ["Si", 0.5, 0.5, 0.2583], ["Si", 0.75, 0.75, 0.2583], ["Si", 0.125, 0.375, 0.2152], ["Si", 0.375, 0.125, 0.2152], ["Si", 0.125, 0.875, 0.2152], ["Si", 0.375, 0.625, 0.2152], ["Si", 0.625, 0.375, 0.2152], ["Si", 0.875, 0.125, 0.2152], ["Si", 0.625, 0.875, 0.2152], ["Si", 0.875, 0.625, 0.2152], ["Si", 0.0, 0.25, 0.1722], ["Si", 0.25, 0.0, 0.1722], ["Si", 0.0, 0.75, 0.1722], ["Si", 0.25, 0.5, 0.1722], ["Si", 0.5, 0.25, 0.1722], ["Si", 0.75, 0.0, 0.1722], ["Si", 0.5, 0.75, 0.1722], ["Si", 0.75, 0.5, 0.1722], ["Si", 0.125, 0.125, 0.1291], ["Si", 0.375, 0.375, 0.1291], ["Si", 0.125, 0.625, 0.1291], ["Si", 0.375, 0.875, 0.1291], ["Si", 0.625, 0.125, 0.1291], ["Si", 0.875, 0.375, 0.1291], ["Si", 0.625, 0.625, 0.1291], ["Si", 0.875, 0.875, 0.1291], ["Si", 0.0064, 0.9909, 0.0869], ["Si", 0.2446, 0.2537, 0.0849], ["Si", 0.9961, 0.5049, 0.0849], ["Si", 0.2527, 0.7488, 0.0863], ["Si", 0.503, 0.9941, 0.0862], ["Si", 0.7539, 0.2472, 0.087], ["Si", 0.505, 0.4967, 0.0856], ["Si", 0.7524, 0.7525, 0.0841], ["Si", 0.1106, 0.3741, 0.0407], ["Si", 0.3756, 0.123, 0.0462], ["Si", 0.1353, 0.8774, 0.0415], ["Si", 0.3745, 0.6186, 0.044], ["Si", 0.6417, 0.3797, 0.043], ["Si", 0.8722, 0.107, 0.0472], ["Si", 0.6206, 0.8654, 0.0393], ["Si", 0.8848, 0.6403, 0.0391], ["Si", 0.9868, 0.2265, 0.0023], ["Si", 0.2821, 0.9827, 0.9989], ["Si", 0.041, 0.7424, 0.9936], ["Si", 0.2281, 0.5194, 0.0014], ["Si", 0.5161, 0.237, 0.0083], ["Si", 0.7222, 0.0223, 0.0019], ["Si", 0.4745, 0.7537, 0.9968], ["Si", 0.7579, 0.5159, 0.9978], ["Mg", 0.6504, 0.0953, 0.5127], ["O", 0.3019, 0.4616, 0.9607], ["O", 0.5739, 0.6875, 0.5753], ["B", 0.3945, 0.6517, 0.6539], ["Mg", 0.6313, 0.5743, 0.6897], ["Mg", 0.1866, 0.1885, 0.8431], ["O", 0.5636, 0.7357, 0.7218], ["B", 0.5781, 0.0414, 0.8822], ["O", 0.3489, 0.0099, 0.62], ["O", 0.7273, 0.5405, 0.5958], ["O", 0.7965, 0.4061, 0.5423], ["Mg", 0.7653, 0.8878, 0.8376], ["O", 0.7829, 0.6826, 0.8292], ["B", 0.3005, 0.4216, 0.5618], ["O", 0.5057, 0.0504, 0.4792], ["O", 0.7619, 0.1967, 0.7656], ["O", 0.1364, 0.6277, 0.9828], ["O", 0.5878, 0.2528, 0.8074], ["B", 0.2128, 0.5893, 0.7157], ["Mg", 0.3588, 0.1555, 0.9213], ["O", 0.3869, 0.3274, 0.556], ["O", 0.0489, 0.4867, 0.4793], ["O", 0.0874, 0.1877, 0.9652], ["B", 0.3728, 0.9729, 0.8672], ["B", 0.1544, 0.7638, 0.7644], ["O", 0.1045, 0.2792, 0.7918], ["O", 0.4243, 0.2806, 0.9678], ["B", 0.5299, 0.8143, 0.6896], ["O", 0.7758, 0.003, 0.9544], ["O", 0.2157, 0.7003, 0.4674], ["Mg", 0.4194, 0.1492, 0.7956], ["Mg", 0.9055, 0.8511, 0.7444], ["O", 0.7575, 0.8931, 0.7762], ["B", 0.121, 0.5335, 0.8502], ["O", 0.4275, 0.7765, 0.6666], ["O", 0.7285, 0.5621, 0.7541], ["O", 0.9221, 0.1133, 0.8263], ["O", 0.7757, 0.4066, 0.8265], ["Mg", 0.4906, 0.5929, 0.5342], ["O", 0.7494, 0.3137, 0.8922], ["O", 0.2664, 0.7792, 0.7824], ["O", 0.8817, 0.3672, 0.4462], ["B", 0.6531, 0.6524, 0.6044], ["B", 0.9926, 0.2593, 0.6603], ["O", 0.7704, 0.1786, 0.4764], ["O", 0.6803, 0.6993, 0.6434], ["O", 0.5818, 0.9272, 0.683], ["O", 0.2605, 0.0167, 0.949], ["Mg", 0.7859, 0.3194, 0.7095], ["B", 0.8419, 0.5601, 0.7248], ["B", 0.2247, 0.3072, 0.7798], ["Mg", 0.4256, 0.0647, 0.6716], ["O", 0.7671, 0.0138, 0.546], ["O", 0.0071, 0.6368, 0.62], ["Mg", 0.7098, 0.1763, 0.931], ["B", 0.9746, 0.027, 0.8517], ["O", 0.0095, 0.5484, 0.8425], ["O", 0.258, 0.205, 0.4782], ["Mg", 0.1916, 0.9197, 0.8138], ["O", 0.0194, 0.3621, 0.9249], ["O", 0.1017, 0.0285, 0.8581], ["O", 0.5817, 0.3769, 0.7204], ["O", 0.0172, 0.2236, 0.5342], ["O", 0.2659, 0.056, 0.7798], ["O", 0.8508, 0.9594, 0.6971], ["Mg", 0.8749, 0.5427, 0.8023], ["Mg", 0.3908, 0.1559, 0.5205], ["O", 0.248, 0.3374, 0.7395], ["B", 0.6363, 0.1806, 0.7755], ["O", 0.2887, 0.9986, 0.7061], ["O", 0.8696, 0.2693, 0.9699], ["O", 0.4957, 0.9392, 0.8739], ["O", 0.4549, 0.4121, 0.9094], ["Mg", 0.852, 0.8641, 0.9249], ["O", 0.3566, 0.4036, 0.4475], ["O", 0.325, 0.5713, 0.7314], ["Mg", 0.1386, 0.9302, 0.9121], ["O", 0.0574, 0.8279, 0.7801], ["O", 0.5215, 0.5683, 0.4745], ["Mg", 0.1554, 0.5377, 0.6242], ["B", 0.8568, 0.9484, 0.5676], ["B", 0.7511, 0.4191, 0.8687], ["O", 0.4835, 0.6254, 0.8696], ["Mg", 0.0809, 0.2579, 0.5908], ["O", 0.267, 0.0723, 0.5523], ["Mg", 0.2159, 0.5448, 0.4909], ["O", 0.2894, 0.8785, 0.8719], ["O", 0.9807, 0.3608, 0.6342], ["B", 0.3948, 0.3906, 0.9453], ["Mg", 0.3894, 0.4124, 0.7043], ["O", 0.86, 0.4811, 0.9591], ["O", 0.0164, 0.8215, 0.9497], ["O", 0.9608, 0.2624, 0.7036], ["O", 0.2336, 0.523, 0.8574], ["Mg", 0.8793, 0.5156, 0.6302], ["O", 0.8765, 0.6882, 0.7159], ["O", 0.9146, 0.934, 0.872], ["B", 0.9137, 0.3741, 0.9488], ["Mg", 0.753, 0.8639, 0.654], ["O", 0.1515, 0.5135, 0.6881], ["O", 0.3703, 0.8786, 0.4431], ["O", 0.5564, 0.2182, 0.5392], ["O", 0.5782, 0.4351, 0.5561], ["Mg", 0.4303, 0.7752, 0.8931], ["O", 0.4967, 0.5131, 0.8071], ["O", 0.6685, 0.1996, 0.6858], ["O", 0.6381, 0.572, 0.9773], ["B", 0.2746, 0.9874, 0.5857], ["Mg", 0.9365, 0.3655, 0.5108], ["B", 0.1045, 0.2659, 0.9304], ["O", 0.9348, 0.4893, 0.7478], ["Mg", 0.9035, 0.0906, 0.5142], ["O", 0.8002, 0.4925, 0.6862], ["Mg", 0.4132, 0.7042, 0.7587], ["O", 0.3479, 0.0909, 0.8582], ["O", 0.0255, 0.0488, 0.4687], ["O", 0.1999, 0.3988, 0.5857], ["O", 0.7254, 0.5372, 0.8856], ["O", 0.5287, 0.7302, 0.8059], ["O", 0.8437, 0.8793, 0.6028], ["O", 0.7352, 0.7554, 0.8969], ["O", 0.3137, 0.2976, 0.8121], ["O", 0.4635, 0.551, 0.6633], ["O", 0.1393, 0.689, 0.7288], ["O", 0.45, 0.2436, 0.6824], ["B", 0.5081, 0.6247, 0.8274], ["Mg", 0.7002, 0.0191, 0.7255], ["Mg", 0.6812, 0.7313, 0.7712], ["Mg", 0.765, 0.2097, 0.8356], ["O", 0.2067, 0.883, 0.5858], ["Mg", 0.0332, 0.8315, 0.5981], ["O", 0.6867, 0.0461, 0.8619], ["Mg", 0.1391, 0.1011, 0.5119], ["O", 0.4754, 0.7176, 0.9474], ["Mg", 0.2597, 0.8575, 0.647], ["B", 0.2168, 0.0363, 0.7386], ["Mg", 0.6315, 0.4231, 0.7815], ["B", 0.5144, 0.3269, 0.551], ["Mg", 0.9762, 0.1632, 0.7659], ["O", 0.5411, 0.1239, 0.9111], ["Mg", 0.0721, 0.3937, 0.7272], ["Mg", 0.568, 0.5707, 0.9219], ["O", 0.5619, 0.0934, 0.7591], ["O", 0.3813, 0.8723, 0.9975], ["O", 0.0897, 0.0514, 0.7353], ["Mg", 0.0226, 0.7005, 0.6782], ["O", 0.0434, 0.1577, 0.6422], ["O", 0.284, 0.6575, 0.6351], ["O", 0.3185, 0.5285, 0.5401], ["O", 0.6274, 0.1432, 0.9905], ["B", 0.7519, 0.6601, 0.87], ["Mg", 0.3865, 0.4368, 0.85], ["O", 0.0808, 0.8578, 0.6596], ["B", 0.7067, 0.4571, 0.5631], ["O", 0.8742, 0.8775, 0.4397], ["Mg", 0.0172, 0.0123, 0.6783], ["B", 0.5675, 0.2672, 0.695], ["O", 0.9747, 0.9578, 0.5515], ["O", 0.1993, 0.2484, 0.9038]]}, "structure_after_r2scan": {"lattice_angstrom": [[10.88, 0.0, 0.0], [0.0, 10.88, 0.0], [0.0, 0.0, 31.594]], "sites_fractional": [["Si", 0.9815, 0.9799, 0.4253], ["Si", 0.2832, 0.2675, 0.4325], ["Si", 0.9847, 0.4695, 0.4347], ["Si", 0.2699, 0.7651, 0.4291], ["Si", 0.4667, 0.9824, 0.4335], ["Si", 0.7776, 0.2521, 0.4306], ["Si", 0.4805, 0.4883, 0.4336], ["Si", 0.7818, 0.7808, 0.415], ["Si", 0.1301, 0.3705, 0.3911], ["Si", 0.3767, 0.1249, 0.3868], ["Si", 0.1294, 0.8727, 0.387], ["Si", 0.3771, 0.6228, 0.3872], ["Si", 0.6257, 0.3707, 0.3934], ["Si", 0.8777, 0.1225, 0.3833], ["Si", 0.6137, 0.8807, 0.3884], ["Si", 0.8824, 0.6123, 0.3885], ["Si", 0.0049, 0.2521, 0.3441], ["Si", 0.249, 0.0019, 0.3439], ["Si", 0.0023, 0.7493, 0.3446], ["Si", 0.2483, 0.4999, 0.3453], ["Si", 0.5046, 0.2509, 0.3454], ["Si", 0.7469, 0.9997, 0.3435], ["Si", 0.4991, 0.7474, 0.3441], ["Si", 0.7459, 0.4946, 0.3461], ["Si", 0.125, 0.125, 0.3013], ["Si", 0.375, 0.375, 0.3013], ["Si", 0.125, 0.625, 0.3013], ["Si", 0.375, 0.875, 0.3013], ["Si", 0.625, 0.125, 0.3013], ["Si", 0.875, 0.375, 0.3013], ["Si", 0.625, 0.625, 0.3013], ["Si", 0.875, 0.875, 0.3013], ["Si", 0.0, 0.0, 0.2583], ["Si", 0.25, 0.25, 0.2583], ["Si", 0.0, 0.5, 0.2583], ["Si", 0.25, 0.75, 0.2583], ["Si", 0.5, 0.0, 0.2583], ["Si", 0.75, 0.25, 0.2583], ["Si", 0.5, 0.5, 0.2583], ["Si", 0.75, 0.75, 0.2583], ["Si", 0.125, 0.375, 0.2152], ["Si", 0.375, 0.125, 0.2152], ["Si", 0.125, 0.875, 0.2152], ["Si", 0.375, 0.625, 0.2152], ["Si", 0.625, 0.375, 0.2152], ["Si", 0.875, 0.125, 0.2152], ["Si", 0.625, 0.875, 0.2152], ["Si", 0.875, 0.625, 0.2152], ["Si", 0.0, 0.25, 0.1722], ["Si", 0.25, 0.0, 0.1722], ["Si", 0.0, 0.75, 0.1722], ["Si", 0.25, 0.5, 0.1722], ["Si", 0.5, 0.25, 0.1722], ["Si", 0.75, 0.0, 0.1722], ["Si", 0.5, 0.75, 0.1722], ["Si", 0.75, 0.5, 0.1722], ["Si", 0.125, 0.125, 0.1291], ["Si", 0.375, 0.375, 0.1291], ["Si", 0.125, 0.625, 0.1291], ["Si", 0.375, 0.875, 0.1291], ["Si", 0.625, 0.125, 0.1291], ["Si", 0.875, 0.375, 0.1291], ["Si", 0.625, 0.625, 0.1291], ["Si", 0.875, 0.875, 0.1291], ["Si", 0.0029, 0.9939, 0.0868], ["Si", 0.244, 0.2556, 0.0856], ["Si", 0.9939, 0.5071, 0.0852], ["Si", 0.2507, 0.7509, 0.0865], ["Si", 0.5009, 0.9961, 0.0861], ["Si", 0.7517, 0.2495, 0.0866], ["Si", 0.5035, 0.4983, 0.0855], ["Si", 0.7505, 0.7548, 0.0841], ["Si", 0.1126, 0.3788, 0.0419], ["Si", 0.3727, 0.1261, 0.0464], ["Si", 0.131, 0.8793, 0.042], ["Si", 0.3738, 0.6229, 0.0442], ["Si", 0.6385, 0.382, 0.0421], ["Si", 0.8717, 0.1114, 0.0461], ["Si", 0.6194, 0.8697, 0.0388], ["Si", 0.8803, 0.6414, 0.039], ["Si", 0.9873, 0.238, 0.0033], ["Si", 0.2764, 0.9863, 0.0001], ["Si", 0.0346, 0.7447, 0.9947], ["Si", 0.2254, 0.5255, 0.0024], ["Si", 0.5123, 0.2395, 0.0081], ["Si", 0.7199, 0.0278, 0.0011], ["Si", 0.4697, 0.7598, 0.9973], ["Si", 0.7489, 0.5218, 0.9971], ["Mg", 0.6377, 0.1078, 0.5122], ["O", 0.2962, 0.4667, 0.9613], ["O", 0.5413, 0.683, 0.5743], ["B", 0.3648, 0.6389, 0.6534], ["Mg", 0.6021, 0.5744, 0.6895], ["Mg", 0.1593, 0.1839, 0.8411], ["O", 0.5298, 0.7349, 0.7204], ["B", 0.5518, 0.0355, 0.8816], ["O", 0.3073, 0.992, 0.6179], ["O", 0.6982, 0.5381, 0.5941], ["O", 0.7673, 0.3925, 0.5443], ["Mg", 0.7381, 0.8826, 0.8364], ["O", 0.7514, 0.6794, 0.8288], ["B", 0.2699, 0.4172, 0.5612], ["O", 0.5014, 0.0457, 0.478], ["O", 0.7321, 0.1888, 0.7656], ["O", 0.1324, 0.6325, 0.9832], ["O", 0.5587, 0.2451, 0.8078], ["B", 0.1785, 0.5878, 0.7165], ["Mg", 0.339, 0.1599, 0.9208], ["O", 0.356, 0.3228, 0.5594], ["O", 0.0199, 0.4964, 0.4842], ["O", 0.082, 0.2003, 0.9642], ["B", 0.3473, 0.9713, 0.8666], ["B", 0.1217, 0.7652, 0.7644], ["O", 0.0726, 0.2809, 0.7893], ["O", 0.4189, 0.2845, 0.9683], ["B", 0.496, 0.8098, 0.6872], ["O", 0.7681, 0.0042, 0.9529], ["O", 0.2066, 0.7046, 0.4688], ["Mg", 0.388, 0.1452, 0.7943], ["Mg", 0.8715, 0.8456, 0.7436], ["O", 0.7247, 0.8885, 0.7752], ["B", 0.0954, 0.5395, 0.8488], ["O", 0.395, 0.766, 0.6642], ["O", 0.6923, 0.559, 0.7527], ["O", 0.8973, 0.1106, 0.8264], ["O", 0.7475, 0.4015, 0.8259], ["Mg", 0.4638, 0.586, 0.5321], ["O", 0.7287, 0.3069, 0.8919], ["O", 0.2335, 0.7801, 0.7828], ["O", 0.8769, 0.3635, 0.4452], ["B", 0.6215, 0.648, 0.6031], ["B", 0.9609, 0.2548, 0.66], ["O", 0.7625, 0.1805, 0.4754], ["O", 0.6481, 0.6952, 0.6422], ["O", 0.5461, 0.9229, 0.6797], ["O", 0.2471, 0.0208, 0.9506], ["Mg", 0.753, 0.3159, 0.7098], ["B", 0.808, 0.5535, 0.7242], ["B", 0.1945, 0.305, 0.7778], ["Mg", 0.3839, 0.0605, 0.6683], ["O", 0.746, 0.0147, 0.545], ["O", 0.9768, 0.63, 0.6188], ["Mg", 0.6866, 0.1624, 0.9264], ["B", 0.9471, 0.0239, 0.8524], ["O", 0.9845, 0.5543, 0.8399], ["O", 0.254, 0.1996, 0.4768], ["Mg", 0.1579, 0.9159, 0.8158], ["O", 0.0097, 0.3739, 0.9243], ["O", 0.0731, 0.0287, 0.8615], ["O", 0.5501, 0.3642, 0.7215], ["O", 0.9954, 0.2182, 0.5332], ["O", 0.2245, 0.058, 0.7829], ["O", 0.8191, 0.9508, 0.6952], ["Mg", 0.8443, 0.54, 0.8017], ["Mg", 0.378, 0.1311, 0.5178], ["O", 0.2195, 0.3316, 0.7373], ["B", 0.6061, 0.1732, 0.7756], ["O", 0.2622, 0.0098, 0.7095], ["O", 0.8691, 0.2894, 0.9745], ["O", 0.4704, 0.9353, 0.8717], ["O", 0.4364, 0.4086, 0.9074], ["Mg", 0.8368, 0.8577, 0.9244], ["O", 0.3785, 0.3791, 0.4445], ["O", 0.2916, 0.5683, 0.7313], ["Mg", 0.1224, 0.9349, 0.9152], ["O", 0.0237, 0.8273, 0.7803], ["O", 0.5208, 0.5598, 0.475], ["Mg", 0.1191, 0.5224, 0.6262], ["B", 0.8297, 0.941, 0.566], ["B", 0.7274, 0.4127, 0.8685], ["O", 0.4653, 0.63, 0.8707], ["Mg", 0.0471, 0.2555, 0.5904], ["O", 0.2475, 0.0491, 0.5472], ["Mg", 0.1564, 0.5898, 0.5074], ["O", 0.263, 0.8782, 0.8731], ["O", 0.955, 0.3594, 0.6345], ["B", 0.3852, 0.3918, 0.9452], ["Mg", 0.3621, 0.4059, 0.7043], ["O", 0.8487, 0.4949, 0.957], ["O", 0.004, 0.8219, 0.9505], ["O", 0.9278, 0.2578, 0.7028], ["O", 0.2079, 0.5298, 0.8569], ["Mg", 0.8467, 0.5106, 0.6296], ["O", 0.8466, 0.6803, 0.7157], ["O", 0.8864, 0.9273, 0.87], ["B", 0.9073, 0.3882, 0.9497], ["Mg", 0.7177, 0.8624, 0.6514], ["O", 0.1126, 0.5132, 0.6898], ["O", 0.3696, 0.872, 0.4433], ["O", 0.5262, 0.2112, 0.5413], ["O", 0.5482, 0.4276, 0.557], ["Mg", 0.404, 0.7752, 0.8946], ["O", 0.467, 0.5067, 0.8099], ["O", 0.6399, 0.1927, 0.6851], ["O", 0.6268, 0.5779, 0.9777], ["B", 0.2447, 0.9659, 0.5808], ["Mg", 0.9057, 0.3578, 0.5105], ["B", 0.0943, 0.2774, 0.929], ["O", 0.8965, 0.4781, 0.7474], ["Mg", 0.8903, 0.0774, 0.5126], ["O", 0.7664, 0.4871, 0.6851], ["Mg", 0.3786, 0.705, 0.7577], ["O", 0.3228, 0.0891, 0.8578], ["O", 0.0176, 0.0453, 0.4684], ["O", 0.1639, 0.3967, 0.5832], ["O", 0.7049, 0.5309, 0.8855], ["O", 0.4945, 0.7237, 0.8042], ["O", 0.8121, 0.873, 0.6014], ["O", 0.7173, 0.747, 0.8984], ["O", 0.2828, 0.2953, 0.8102], ["O", 0.436, 0.5413, 0.664], ["O", 0.108, 0.6908, 0.7287], ["O", 0.4212, 0.2381, 0.6792], ["B", 0.4789, 0.6213, 0.8281], ["Mg", 0.6669, 0.0162, 0.7228], ["Mg", 0.646, 0.7285, 0.7702], ["Mg", 0.7388, 0.2067, 0.834], ["O", 0.1798, 0.8581, 0.5795], ["Mg", 0.0014, 0.8212, 0.5963], ["O", 0.6628, 0.0433, 0.8628], ["Mg", 0.1274, 0.1142, 0.5089], ["O", 0.4631, 0.7221, 0.948], ["Mg", 0.2306, 0.8322, 0.6397], ["B", 0.1829, 0.0396, 0.7402], ["Mg", 0.5978, 0.4185, 0.7818], ["B", 0.4818, 0.32, 0.5528], ["Mg", 0.944, 0.1591, 0.7652], ["O", 0.5152, 0.115, 0.9115], ["Mg", 0.0392, 0.3877, 0.7282], ["Mg", 0.5536, 0.5767, 0.9222], ["O", 0.5308, 0.0879, 0.7585], ["O", 0.3797, 0.8806, 0.9973], ["O", 0.056, 0.0486, 0.7345], ["Mg", 0.9914, 0.696, 0.6775], ["O", 0.0077, 0.1525, 0.6411], ["O", 0.254, 0.6389, 0.6343], ["O", 0.2911, 0.5241, 0.5398], ["O", 0.6222, 0.1457, 0.9888], ["B", 0.7288, 0.6546, 0.8701], ["Mg", 0.3537, 0.4287, 0.8506], ["O", 0.0553, 0.8509, 0.6568], ["B", 0.6764, 0.4487, 0.5633], ["O", 0.8727, 0.8751, 0.4386], ["Mg", 0.9884, 0.0042, 0.6771], ["B", 0.537, 0.2585, 0.6939], ["O", 0.9473, 0.9404, 0.5495], ["O", 0.1859, 0.2566, 0.9011]]}, "definitions": "The barrier for holes is the channel's valence edge less the insulator's, and that for electrons is the insulator's conduction edge less the channel's. By our own rule, the glass's valence edge passes over one filled level for every 20 anions, which in oxides usually puts it 0.2 to 0.7 eV under the highest, and with nitrogen can put it further. Its conduction edge passes over up to as many empty levels that are spread over fewer than ten atoms.", "run_times": ["r²SCAN and HSE06 on the channel's crystal in our DFT code (8 atoms): 26 s on 16 vCPUs (Intel Xeon).", "melt, quench and vibrations of the glass with PET-MAD, 6 runs (132 atoms): 3,853 to 4,611 s each on 4 vCPUs (AMD EPYC).", "r²SCAN relaxation of the glass in our DFT code, 6 runs (132 atoms): 146 to 517 s each on 16 vCPUs (AMD EPYC, Intel Xeon).", "levels of the glass in our DFT code, once with HSE06 and twice with dielectric-dependent PBE0, 6 runs (132 atoms): 343 to 592 s each on 16 vCPUs (Intel Xeon).", "melt and quench of the insulator on the channel with PET-MAD, 10 runs (247 atoms): 493 to 1,513 s each on 16 vCPUs (AMD EPYC, Intel Xeon).", "r²SCAN relaxation of the stack in our DFT code, 10 runs (247 atoms): 98 to 249 s each on 16 vCPUs (AMD EPYC, Intel Xeon)."]}